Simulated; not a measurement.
{"formula": "Si3N4", "space_group": "P6_3/m", "property": "phonon spectrum", "method": {"name": "harmonic phonons by finite displacements in r²SCAN", "program": "The DFT code for the forces and phonopy 4.13 for the interpolation, with our own scripts for the force constants and sums", "known_error": "In our tests of r²SCAN on insulators without moments, the highest optical frequency at Γ, without any longitudinal shift, was typically 1.3% from the measured one (91 crystals) and the entropy at 298 K 1.2% (62), with nine in ten within about 6 and 4%, but one soft polar mode was 30% too low."}, "notes": ["The force constants are from frozen waves at 6 distinct wavevectors, on a superlattice that is at least 11 Å across.", "The LO–TO splitting is from Born charges and ε∞ found by perturbation theory with r²SCAN.", "The optical frequencies at Γ are without the shift of the longitudinal modes.", "The sums over the modes are given whether or not the crystal survives to each temperature, and leave out anharmonicity and thermal expansion.", "An instability between the calculated wavevectors could be missed, as could a weak one to a uniform strain.", "The Debye temperature is that of a Debye spectrum with the same mean frequency, and can lie far from the usual one, which rests on the sound waves.", "The dispersion's lines are in the reciprocal axes of the conventional cell, and run from Γ up to the wave that doubles the primitive cell. A point with * is interpolated, which is least sure for the lowest branches, and can make a real mode imaginary. At ζ = 0 the longitudinal modes have their shift for that direction.", "The remaining notes are on the crystal's structure and ground state.", "The gap in r²SCAN is typically 20 to 30% too narrow, by our tests."], "values": {"has_imaginary_modes": false, "highest_frequency_cm-1": 1144, "optical_frequencies_at_gamma_cm-1": [185, 185, 209, 228, 228, 255, 276, 310, 310, 379, 417, 433, 433, 452, 452, 463, 562, 573, 573, 620, 620, 655, 734, 854, 864, 864, 868, 868, 882, 894, 894, 928, 928, 940, 1032, 1032, 1048, 1048, 1068], "highest_longitudinal_frequency_at_gamma_cm-1": 1144, "frequencies_at_zone_boundary_cm-1": {"M": [101, 129, 161, 178, 217, 241, 260, 260, 275, 303, 315, 336, 349, 350, 393, 397, 404, 414, 491, 521, 539, 591, 649, 694, 696, 712, 857, 857, 861, 871, 875, 878, 894, 929, 936, 943, 1000, 1012, 1039, 1057, 1113, 1129], "L": [261, 261, 292, 292, 340, 340, 373, 373, 382, 382, 388, 388, 445, 445, 472, 472, 505, 505, 591, 591, 664, 664, 690, 690, 720, 720, 873, 873, 876, 876, 906, 906, 923, 923, 942, 942, 952, 952, 959, 959, 972, 972], "A": [325, 325, 325, 325, 355, 355, 366, 366, 366, 366, 386, 386, 427, 427, 427, 427, 483, 483, 589, 589, 696, 696, 704, 704, 704, 704, 876, 876, 876, 876, 918, 918, 918, 918, 945, 945, 955, 955, 959, 959, 959, 959]}, "dispersion_cm-1": {"(ζ, 0, 0)": {"ζ = 0": [0, 0, 0, 185, 185, 209, 228, 228, 255, 276, 310, 310, 379, 417, 433, 452, 452, 459, 463, 562, 573, 594, 620, 620, 655, 734, 854, 864, 864, 868, 868, 882, 894, 928, 928, 940, 1021, 1032, 1048, 1048, 1068, 1144], "ζ = 1/4*": [67, 73, 141, 184, 205, 221, 223, 238, 264, 274, 313, 327, 384, 394, 403, 412, 424, 453, 479, 543, 549, 591, 624, 662, 689, 722, 855, 861, 862, 870, 871, 881, 894, 928, 932, 942, 1011, 1020, 1036, 1055, 1095, 1139], "ζ = 1/2": [101, 129, 161, 178, 217, 241, 260, 260, 275, 303, 315, 336, 349, 350, 393, 397, 404, 414, 491, 521, 539, 591, 649, 694, 696, 712, 857, 857, 861, 871, 875, 878, 894, 929, 936, 943, 1000, 1012, 1039, 1057, 1113, 1129]}, "(ζ, ζ, 0)": {"ζ = 0": [0, 0, 0, 185, 185, 209, 228, 228, 255, 276, 310, 310, 379, 417, 433, 452, 452, 459, 463, 562, 573, 594, 620, 620, 655, 734, 854, 864, 864, 868, 868, 882, 894, 928, 928, 940, 1021, 1032, 1048, 1048, 1068, 1144], "ζ = 1/3*": [141, 178, 178, 180, 191, 191, 287, 287, 288, 289, 289, 319, 346, 380, 398, 398, 411, 411, 460, 460, 598, 617, 617, 695, 695, 717, 858, 858, 858, 874, 874, 877, 904, 931, 931, 938, 992, 1027, 1027, 1065, 1118, 1118], "ζ = 1/2": [101, 129, 161, 178, 217, 241, 260, 260, 275, 303, 315, 336, 349, 350, 393, 397, 404, 414, 491, 521, 539, 591, 649, 694, 696, 712, 857, 857, 861, 871, 875, 878, 894, 929, 936, 943, 1000, 1012, 1039, 1057, 1113, 1129]}, "(0, 0, ζ)": {"ζ = 0": [0, 0, 0, 185, 185, 209, 228, 228, 255, 276, 310, 310, 401, 417, 433, 433, 452, 452, 463, 562, 573, 573, 620, 620, 655, 734, 864, 864, 868, 868, 882, 894, 894, 928, 928, 940, 1032, 1032, 1048, 1048, 1068, 1113], "ζ = 1/4": [180, 180, 238, 238, 256, 274, 345, 365, 365, 411, 411, 413, 418, 452, 452, 454, 454, 485, 525, 567, 567, 578, 620, 620, 627, 702, 871, 871, 875, 875, 905, 915, 915, 922, 924, 924, 1012, 1012, 1013, 1013, 1018, 1069], "ζ = 1/2": [325, 325, 325, 325, 355, 355, 366, 366, 366, 366, 386, 386, 427, 427, 427, 427, 483, 483, 589, 589, 696, 696, 704, 704, 704, 704, 876, 876, 876, 876, 918, 918, 918, 918, 945, 945, 955, 955, 959, 959, 959, 959]}}, "density_of_states": {"bin_width_cm-1": 100, "percent_of_modes": [0, 3, 11, 14, 15, 7, 10, 2, 13, 17, 7, 1]}, "mean_frequency_cm-1": 625, "mean_frequency_by_element_cm-1": {"Si": 541, "N": 688}, "debye_temperature_of_the_mean_frequency_K": 1199, "widest_gap_cm-1": 120, "branch_groups": [{"branches": 26, "range_cm-1": [0, 734], "kinetic_energy_percent": {"Si": 57, "N": 43}}, {"branches": 16, "range_cm-1": [854, 1144], "kinetic_energy_percent": {"N": 80, "Si": 20}}], "zero_point_energy_meV_per_atom": 116.3, "vibrational_free_energy_meV_per_atom": {"50 K": 116, "100 K": 116, "200 K": 113, "298 K": 107, "600 K": 61, "1000 K": -49}, "vibrational_entropy_J_per_K_mol_atoms": {"50 K": 0.1, "100 K": 0.9, "200 K": 4.4, "298 K": 8.6, "600 K": 20.5, "1000 K": 31.6}, "isochoric_heat_capacity_J_per_K_mol_atoms": {"50 K": 0.4, "100 K": 2.4, "200 K": 8.2, "298 K": 13.0, "600 K": 20.3, "1000 K": 23.1}, "isochoric_specific_heat_at_298_K_J_per_g_K": 0.648, "mean_on_site_force_constant_N_per_m": {"Si": 581, "N": 460}, "rms_displacement_along_one_axis_at_298_K_Å": {"Si": 0.05, "N": 0.06}, "rms_displacement_along_one_axis_at_0_K_Å": {"Si": 0.038, "N": 0.048}, "rms_displacement_by_axis_at_298_K_Å": {"Si": {"c": 0.048, "perpendicular to c": 0.052}, "N": {"c": 0.056, "perpendicular to c": 0.062}}}, "measured": ["The measured highest Raman-active phonon that isn't an LO mode is 1047 cm⁻¹, by Raman spectroscopy (quoted by Cai et al., arXiv:1107.3213, 2011).", "A measured frequency includes anharmonicity, which a harmonic one leaves out, and a mode that the measurement doesn't see can lie higher.", "Measured on Si3N4 (phase not stated): Debye temperature 1248 K.", "Measured on Si3N4 (phase not stated): Debye temperature 1150 K.", "Measured: heat capacity 100 J/(mol K) (β).", "Measured: heat capacity 98 J/(mol K) (ceramic, hot-pressed, Si3N4 > 95%).", "Measured: highest zone-centre phonon 1047 cm⁻¹ (Raman).", "Measured: highest zone-centre phonon 1045 cm⁻¹ (beta, ceramic, 300 K, micro-Raman).", "Measured on Si3N4 (phase not stated): standard entropy 64.2 J/(mol K), or 9.171 J/(K·mol of atoms) (298.15 K).", "Measured on Si3N4 (phase not stated): standard entropy 64.2 J/(mol K) (298.15 K)."], "structure": {"cell": {"a": 7.606, "c": 2.906}, "sites": [["Si", "6h", 0.1754, 0.406, 0.25], ["N", "2c", "1/3", "2/3", 0.25], ["N", "6h", 0.3303, 0.2991, 0.25]], "relaxed_in": "r²SCAN", "starting_structure": "a measured one from the Crystallography Open Database"}, "ground_state": {"method": "r²SCAN", "program": "dft", "energy_above_hull_meV_per_atom": 0, "magnetic_order": "none"}, "notes_on_the_results": {"notes": ["The zone's boundary is listed only where a wave doubles the cell. The softest mode there has 56% of its kinetic energy on Si and 44% on N, and moves the atoms mostly perpendicular to c. N moves furthest."]}, "run_times": {"this_property": ["r²SCAN single point, 11 runs (14 atoms, 96 k-points): 7 to 30 s each on 4 vCPUs, summing to 4.7 min.", "r²SCAN single point, 44 runs: from 12 s (28 atoms, 48 k-points) to 43 s (56 atoms, 24 k-points) on 16 vCPUs, summing to 17 min.", "r²SCAN DFPT permittivity and Born charges with their ground state (14 atoms, 72 k-points, 128-point k-mesh for the field's response in a reduced basis): 70 s on 4 vCPUs (Intel Xeon 6975P-C).", "phonopy, phonon spectrum and thermal properties from given force constants (14 atoms): 3 s on 4 vCPUs (AMD EPYC).", "phonopy, phonon density of states from given force constants (14 atoms): 2 s on 4 vCPUs (AMD EPYC).", "phonopy, phonon dispersion from given force constants (14 atoms): 1 s on 4 vCPUs (AMD EPYC).", "Together these used 4.9 vCPU-hours."]}}